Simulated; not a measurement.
{"formula": "LaCu", "space_group": "Pnma", "property": "relaxed structure and formation energy", "method": {"name": "r²SCAN", "program": "dft", "known_error": "On alloys and other crystals with few anions or none in our tests, it missed measured formation enthalpies by 0.05 eV per atom and volumes by 1.5% on average."}, "notes": ["A learned potential took the relaxation's first steps, and DFT finished it. No distortion of lower symmetry was looked for, except any that an order of spins or orbitals brings, so the crystal may be unstable against one.", "The hull is built from a list of measured and predicted phases of these elements, in the same method. Most of those were relaxed by a learned potential and then loosely by DFT, which in a few left the potential's cell as it was.", "In our tests the cohesive energies of 22 transition metals missed by 0.4 eV per atom on average, and a compound carries its elements' errors in proportion.", "The states at the Fermi level are averaged over about 0.1 eV.", "The formation energy is relative to double hcp La and fcc Cu."], "values": {"formation_energy_eV_per_atom": -0.164, "energy_above_hull_meV_per_atom": 0, "cohesive_energy_eV_per_atom": 4.08, "band_gap_eV": 0.0, "states_at_fermi_level_per_eV_per_atom": 0.6, "unenhanced_sommerfeld_coefficient_mJ_per_K2_per_mol_of_atoms": 1.42, "density_g_per_cm3": 6.84, "volume_Å3_per_atom": 24.58, "magnetic_order": "none", "dimensions_of_bonding": 3, "is_polar": false, "nearest_neighbours_Å": {"Cu–Cu": 2.59, "La–Cu": 2.93}, "neighbours": {"La": "7 Cu at 2.93 to 3.29 Å and 6 La (2 at 3.69 and 4 at 3.79 Å)", "Cu": "2 Cu at 2.59 Å (126° apart) and 7 La at 2.93 to 3.29 Å"}, "lowest_mixture_of_other_formulas": [{"formula": "La2Cu", "space_group": "Pnma", "share_of_atoms": 0.5, "formation_energy_eV_per_atom": -0.115, "structure_is_by_analogy": true}, {"formula": "LaCu2", "space_group": "P6/mmm", "share_of_atoms": 0.5, "formation_energy_eV_per_atom": -0.195, "structure_is_from": "the Materials Project"}], "energy_above_that_mixture_meV_per_atom": -9}, "structure": {"cell": {"a": 7.668, "b": 4.617, "c": 5.555}, "sites": [["La", "4c", 0.1749, 0.25, 0.0934], ["Cu", "4c", 0.0321, 0.25, 0.5961]], "relaxed_in": "r²SCAN", "before_relaxation": {"source": "a calculated one from the Materials Project", "space_group": "Pnma", "cell": {"a": 7.576, "b": 4.622, "c": 5.622}, "sites": [["La", "4c", 0.1761, 0.25, 0.1057], ["Cu", "4c", 0.032, 0.25, 0.604]]}}, "notes_on_the_results": {"notes": ["Another structure of this formula, one built by analogy with a form of LaAu, in space group Cmcm, lies 17 meV per atom above the crystal.", "No lower state came from starting with parallel or opposed spins."]}, "run_times": {"relaxation_and_ground_state": ["r²SCAN single point, 10 runs (8 atoms): from 7 s (180 k-points, light settings) to 1.9 min (180 k-points, spin-polarised, light settings) on 4 vCPUs (AMD EPYC), summing to 7.6 min.", "r²SCAN single point, 2 runs (16 atoms, spin-polarised, light settings): 32 s (90 k-points) and 48 s (96 k-points) on 16 vCPUs.", "r²SCAN relaxation (8 atoms, 200 k-points, 14 steps): 50 s on 16 vCPUs (AMD EPYC).", "r²SCAN single point with band energies (8 atoms, 240 k-points, bands at 215 k-points): 13 s on 16 vCPUs (AMD EPYC).", "Together these used 68 vCPU-minutes."]}}